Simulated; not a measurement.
{"formula": "Sr2DyPuO6", "space_group": "P2_1/c", "property": "Bader charges", "method": {"name": "r²SCAN+U (U = 1 eV on Pu), with Bader's analysis of the density", "program": "our DFT code", "known_error": "In our tests on ten compounds of lanthanides with 4f in the core, our DFT code's charge on the lanthanide was 0.03 to 0.08 e higher than VASP's, and no other element's differed by more."}, "notes": ["A Bader charge is not an oxidation state: in a salt it's usually smaller, and in an alloy it also counts how the atoms share the space.", "Our own script averages the atoms' charges, and gives any maximum of the density on a bond between two like atoms of a non-metal or metalloid to those atoms.", "The values leave out spin–orbit coupling.", "The remaining notes are on the crystal's structure and ground state.", "Dy is calculated as trivalent, with its 4f electrons held in the core, so their moment and levels are left out. Its PAW file is pslibrary's, regenerated with an added f projector that was set by agreement with VASP.", "VASP's runs for spin–orbit coupling didn't start from the ground state's filling of the orbitals, and with a U they may have ended in others.", "The ground state's values with spin–orbit coupling are our DFT code's without it, plus the changes that VASP finds in r²SCAN+U, since our DFT code can't add it with our PAW files that hold 4f electrons in the core.", "r²SCAN+U can choose the wrong magnetic order, or give one to a crystal that really has none."], "caution": "The crystal's structure or ground state is in some doubt; see the notes after the results.", "structure": {"cell": {"a": 5.934, "b": 6.059, "c": 10.326, "beta": 125.09}, "sites": [["Sr", "4e", 0.261, 0.044, 0.7492], ["Dy", "2a", 0, 0, 0], ["Pu", "2d", 0.5, 0, 0.5], ["O", "4e", 0.1585, 0.0365, 0.2569], ["O", "4e", 0.2624, 0.6992, 0.0507], ["O", "4e", 0.357, 0.2126, 0.0547]], "relaxed_in": "r²SCAN+U (U = 1 eV on Pu)", "starting_structure": "a calculated one from the Alexandria database"}, "values": {"mean_charges_e": {"Sr": 1.61, "Dy": 2.17, "Pu": 2.57, "O": -1.33}, "mean_basin_volumes_Å3": {"Sr": 17.0, "Dy": 13.3, "Pu": 14.5, "O": 15.0}}, "ground_state": {"method": "r²SCAN+U", "program": "our DFT code", "energy_above_hull_meV_per_atom": 0, "magnetic_order_without_4f_moments": "antiferromagnetic"}, "notes_on_the_results": {"notes": ["The remaining notes are on the crystal's structure and ground state.", "The ground state's moments on plutonium are the spins alone, without the orbital moments that spin–orbit coupling brings. The real moments on plutonium, and their order, may be quite different, or they may vanish."]}, "run_times": {"this_property": ["Our DFT code, r²SCAN+U single point with Bader charges (40 atoms, 72 k-points, spin-polarised): 64 s on 16 vCPUs (AMD EPYC)."]}}